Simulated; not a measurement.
{"formula": "Zr2Ga", "space_group": "I4/mcm", "property": "relaxed structure and formation energy", "method": {"name": "r²SCAN", "program": "dft", "known_error": "On alloys and other crystals with few anions or none in our tests, it missed measured formation enthalpies by 0.05 eV per atom and volumes by 1.5% on average."}, "notes": ["A learned potential took the relaxation's first steps, and DFT finished it. No distortion of lower symmetry was looked for, except any that an order of spins or orbitals brings, so the crystal may be unstable against one.", "The hull is built from a list of measured and predicted phases of these elements, in the same method. Most of those were relaxed by a learned potential and then loosely by DFT, which in a few left the potential's cell as it was.", "In our tests the cohesive energies of 22 transition metals missed by 0.4 eV per atom on average, and a compound carries its elements' errors in proportion.", "The states at the Fermi level are averaged over about 0.1 eV.", "The formation energy is relative to ω-Zr (lower in r²SCAN than its usual form) and α-Ga."], "caution": "Some of these results are doubtful; see the notes after them.", "values": {"formation_energy_eV_per_atom": -0.53, "energy_above_hull_meV_per_atom": 0, "cohesive_energy_eV_per_atom": 5.27, "band_gap_eV": 0.0, "states_at_fermi_level_per_eV_per_atom": 0.85, "unenhanced_sommerfeld_coefficient_mJ_per_K2_per_mol_of_atoms": 2.01, "density_g_per_cm3": 6.86, "volume_Å3_per_atom": 20.34, "magnetic_order": "none", "dimensions_of_bonding": 3, "is_polar": false, "nearest_neighbours_Å": {"Ga–Ga": 2.73, "Zr–Ga": 2.88}, "neighbours": {"Zr": "4 Ga at 2.88 Å and 11 Zr (1 at 2.91 and 10 at 3.28 to 3.58 Å)", "Ga": "2 Ga at 2.73 Å and 8 Zr at 2.88 Å"}, "lowest_mixture_of_other_formulas": [{"formula": "Zr5Ga3", "space_group": "P6_3/mcm", "share_of_atoms": 0.889, "formation_energy_eV_per_atom": -0.582, "structure_is_from": "the Materials Project"}, {"formula": "Zr", "share_of_atoms": 0.111}], "energy_above_that_mixture_meV_per_atom": -13}, "measured": ["Measured at an unlisted temperature: a = 6.708 Å and c = 5.437 Å (Havinga et al., Journal of the Less-Common Metals 27, 169, 1972; COD 1524521). The relaxed volume is 0.2% smaller. In the measured cell, the relaxed fractional coordinates put every atom within 0.01 Å of its measured place.", "The measured enthalpy of formation is −0.553 ± 0.022 eV per atom, by direct synthesis calorimetry, taken here to be of the form with space group I4/mcm (Meschel and Kleppa, Journal of Alloys and Compounds, 2000).", "A measured enthalpy of formation is usually for about 298 K, and from the elements in their standard states. It includes zero-point motion and the heat that the compound and its elements take up from 0 K, which a calculated formation energy leaves out.", "Measured: band gap 0 eV (C16, a metal, no gap).", "Measured: formation enthalpy -160 kJ/mol (give or take 0.022, by direct synthesis calorimetry).", "Measured: formation enthalpy -160 kJ/mol, or -0.553 eV per atom (give or take 0.022, by direct synthesis calorimetry).", "Measured: volume 20.39 Å³/atom (diffraction)."], "structure": {"cell": {"a": 6.689, "c": 5.457}, "sites": [["Zr", "8h", 0.154, 0.654, 0], ["Ga", "4a", 0, 0, 0.25]], "relaxed_in": "r²SCAN", "before_relaxation": {"source": "a measured one from the Crystallography Open Database", "space_group": "I4/mcm", "cell": {"a": 6.708, "c": 5.437}, "sites": [["Zr", "8h", 0.1543, 0.6543, 0], ["Ga", "4a", 0, 0, 0.25]]}}, "notes_on_the_results": {"notes": ["Learned potentials relaxed some other structures of this formula and put them higher, and DFT didn't calculate them, so one may still be lower. The nearest is in space group P6_3/mmc, and is estimated to lie about 45 meV per atom higher.", "The relaxed crystal is itself among the listed phases, one from the Materials Project, and the Materials Project or the COD lists a sample in its space group.", "No lower state came from starting with parallel or opposed spins."]}, "run_times": {"relaxation_and_ground_state": ["r²SCAN single point, 11 runs: from 7 s (6 atoms, 256 k-points, light settings) to 87 s (12 atoms, 128 k-points, spin-polarised, light settings) on 4 vCPUs, summing to 6.7 min.", "r²SCAN relaxation (6 atoms, 7×7×7 k-mesh, 7 steps): 43 s on 4 vCPUs (Intel Xeon).", "r²SCAN single point with band energies (6 atoms, 7×7×7 k-mesh, bands at 163 k-points): 17 s on 4 vCPUs (AMD EPYC).", "Together these used 31 vCPU-minutes."]}}